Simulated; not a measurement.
{"formula": "Y4Pt2Ga5", "space_group": "P2/m", "property": "electric field gradients and quadrupole couplings", "method": {"name": "r²SCAN", "program": "dft", "known_error": "These runs use's own PAW data, which differ from the ground state's."}, "notes": ["The gradients are for atoms at rest. Vzz is the tensor's principal value of largest size. A coupling is the size of eQVzz/h, for the isotope's tabulated quadrupole moment Q (Stone, IAEA, INDC(NDS)-0833, 2021). A site's number counts its element's sites in the structure's order.", "Spin–orbit coupling is left out, which can move the gradients at and beside Pt. In our tests it moved some heavy elements' by next to nothing, and Bi's in Bi₂Se₃ by over half.", "We haven't compared a gradient at Pt with measurement, so the known error doesn't cover it."], "structure": {"cell": {"a": 7.06, "b": 3.615, "c": 9.209, "beta": 94.05}, "sites": [["Y", "2m", 0.2501, 0, 0.5598], ["Y", "2m", 0.3219, 0, 0.1243], ["Pt", "2n", 0.4277, 0.5, 0.3549], ["Ga", "1b", 0, 0.5, 0], ["Ga", "2n", 0.0523, 0.5, 0.2992], ["Ga", "2n", 0.3078, 0.5, 0.8413]], "relaxed_in": "r²SCAN", "starting_structure": "a guess, made by putting other elements into a known structure and scaling its cell"}, "values": {"sites": {"Y1": {"Vzz_1e21_V_per_m2": 2.42, "asymmetry": 0.32}, "Y2": {"Vzz_1e21_V_per_m2": 4.57, "asymmetry": 0.01}, "Pt": {"Vzz_1e21_V_per_m2": 40.2, "asymmetry": 0.22, "Vzz_axis": "along b"}, "Ga1": {"Vzz_1e21_V_per_m2": -8.65, "asymmetry": 0.44, "isotope": "69Ga", "quadrupole_coupling_size_MHz": 35.8, "highest_NQR_line_MHz": 18.5}, "Ga2": {"Vzz_1e21_V_per_m2": -7.89, "asymmetry": 0.49, "isotope": "69Ga", "quadrupole_coupling_size_MHz": 32.6, "highest_NQR_line_MHz": 16.9}, "Ga3": {"Vzz_1e21_V_per_m2": -5.82, "asymmetry": 0.64, "isotope": "69Ga", "quadrupole_coupling_size_MHz": 24.0, "highest_NQR_line_MHz": 12.8}}}, "ground_state": {"method": "r²SCAN", "program": "dft", "energy_above_hull_meV_per_atom": 170, "magnetic_order": "none"}, "notes_on_the_results": {"notes": ["By Löwdin's projections in the DFT code, Pt's d orbitals hold 9.00 electrons, and dxy + dx²−y² − (dxz + dyz)/2 − dz² is −0.03, with z along the axis of Vzz. These counts move charge from anions to cations, so they compare only between sites with like neighbours, and to about 0.03 electron. A positive imbalance makes Vzz more positive, but uneven p orbitals, which aren't counted, often outweigh it.", "The gradient at Pt is what is left of large parts that cancel.", "At Y1, Y2, Ga1, Ga2 and Ga3, a coarser mesh of k-points may change the gradient by up to a quarter, or by 0.04 × 10²¹ V/m² where it is small."]}, "run_times": {"this_property": ["r²SCAN single point with electric field gradients (11 atoms, 792 k-points): 1.9 min on 4 vCPUs (Intel Xeon).", "r²SCAN single point with electric field gradients on a coarser k-mesh as a check (11 atoms, 360 k-points): 64 s on 4 vCPUs (Intel Xeon).", "r²SCAN single point (11 atoms, 378 k-points): 16 s on 16 vCPUs (AMD EPYC).", "Together these used 16 vCPU-minutes."]}}